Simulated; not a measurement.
{"formula": "CoBr2", "space_group": "P-3m1", "property": "the elastic constants, and the bulk, shear and Young's moduli", "method": {"name": "small strains, starting from the crystal as relaxed in PBE", "program": "our DFT code", "run_in": "PBE", "as_run": ["Our DFT code strained the relaxed crystal, in PBE."], "by_quantity": ["elastic constant C₁₁, elastic constant C₁₂, elastic constant C₁₃, elastic constant C₃₃, elastic constant C₄₄, elastic constant C₆₆: PBE; from a calculation that gave no moduli"], "in_general": "The cell is strained slightly along each independent direction, its atoms are relaxed, and the elastic constants are read from the stresses, in the ground state's own method and magnetic order. The moduli are Hill's means for a dense polycrystal at 0 K. They say how a perfect crystal gives at first, and nothing of when it yields or breaks. Our DFT code, VASP or ABINIT gives the forces and stresses, and our own scripts fit the constants to them. Outside our DFT code they also relax the atoms, and they correct VASP's stress for its cutoff."}, "notes": ["Our DFT code strained the relaxed crystal, in PBE."], "caution": "Some of these results are doubtful; see the notes after them.", "values": {"bulk_modulus_in_GPa": null, "shear_modulus_in_GPa": null, "Young's_modulus_in_GPa": null}, "structure": {"cell": {"a": 3.763, "c": 7.009}, "sites": [["Co", "1a", 0, 0, 0], ["Br", "2d", "1/3", "2/3", 0.2005]], "relaxed_in": "PBE", "starting_structure": "a calculated one from the Materials Project"}, "notes_on_the_results": {"notes": ["Elastic constants in GPa (atoms relaxed under strains of about 1%, x along a and y in the plane of a and b, averaged over magnetic domains): C₁₁ = 52.0, C₁₂ = 18.4, C₁₃ = 0.6, C₃₃ = 1.8, C₄₄ = 0.3, C₁₄ = −0.1.", "Hill's mean would give a bulk modulus of 8.9 GPa and a shear modulus of 4.9 GPa. Those may be far off, and don't count as results, since the strain ε₄ costs too little to tell whether the crystal is mechanically stable."]}, "run_times": {"this_calculation": ["Our DFT code, PBE relaxation in a fixed cell for the elastic constants, 9 runs (12 atoms, 640 k-points, spin-polarised): from 54 s (1 step) to 6.3 min (6 steps) on 16 vCPUs (Intel Xeon), summing to 33 min."]}}